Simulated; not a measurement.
{"formula": "SrPbGeO4", "space_group": "P2_12_12_1", "property": "dielectric response", "method": {"name": "r²SCAN perturbation theory, at 0 K", "program": "dft", "known_error": "In our tests of r²SCAN on salts of Pb or Bi, without spin–orbit coupling, the static permittivity was typically 17% from the measured one and up to 68% (12 crystals), and no electronic permittivity under 10 was compared with a measurement."}, "notes": ["The indices and the reflectance, at normal incidence, hold well below the gap and above the vibrations, and the polarisability is by Clausius and Mossotti's relation. A single permittivity is a mean over directions, and the single index and the reflectance follow from the mean electronic permittivity. The principal indices are listed lowest first, and the birefringence is their spread.", "Tensors have x along a and y in the plane of a and b, and a Born tensor is that of the atom at its site's listed position, with a row for each direction of the field. An element's sites are numbered in the structure's order.", "The listed frequencies are harmonic, at Γ and transverse, with each degenerate set given once. Stability away from Γ wasn't calculated.", "The static permittivity is for a cell that keeps its shape, so it leaves out any part from a piezoelectric strain.", "The remaining notes are on the crystal's structure and ground state.", "The gap in r²SCAN is typically 20 to 30% too narrow, by our tests.", "With spin–orbit coupling a gap in r²SCAN is usually too narrow, so it needn't be nearer the real one than the gap without."], "structure": {"cell": {"a": 6.008, "b": 7.323, "c": 9.966}, "sites": [["Sr", "4a", 0.0209, 0.2484, 0.2075], ["Pb", "4a", 0.0681, 0.4371, 0.592], ["Ge", "4a", 0.0247, 0.9634, 0.587], ["O", "4a", 0.0458, 0.5607, 0.0693], ["O", "4a", 0.1075, 0.7374, 0.5499], ["O", "4a", 0.2114, 0.4898, 0.8082], ["O", "4a", 0.2493, 0.9455, 0.1738]], "relaxed_in": "r²SCAN", "starting_structure": "a calculated one from the Materials Project"}, "values": {"static_permittivity": 15.8, "electronic_permittivity": 3.97, "ionic_permittivity": 11.8, "refractive_index": 1.99, "principal_refractive_indices": [1.971, 2.001, 2.008], "birefringence": 0.037, "reflectance_below_the_gap": 0.11, "electronic_polarisability_Å3_per_formula_unit": 13.0, "static_permittivity_tensor": [[14.6, 0, 0], [0, 14.3, 0], [0, 0, 18.5]], "electronic_permittivity_tensor": [[3.89, 0, 0], [0, 4.01, 0], [0, 0, 4.03]], "born_charges_e": [{"site": "Sr", "mean": 2.6, "tensor": [[2.68, 0.06, -0.27], [0.03, 2.52, -0.03], [-0.25, -0.02, 2.59]]}, {"site": "Pb", "mean": 2.97, "tensor": [[2.81, -0.03, 0.1], [0, 3.13, -0.11], [-0.08, 0.03, 2.98]]}, {"site": "Ge", "mean": 3.22, "tensor": [[2.92, -0.27, 0.47], [-0.23, 3.51, 0.47], [-0.14, 0.04, 3.23]]}, {"site": "O1", "mean": -2.24, "tensor": [[-2.53, -0.17, -0.5], [-0.06, -1.88, -0.25], [-0.58, -0.2, -2.31]]}, {"site": "O2", "mean": -2.17, "tensor": [[-1.41, 0.42, -0.15], [0.21, -3.54, -0.09], [-0.06, 0.07, -1.54]]}, {"site": "O3", "mean": -2.18, "tensor": [[-2.12, -0.05, 0.02], [-0.04, -1.47, 0.1], [-0.01, -0.23, -2.96]]}, {"site": "O4", "mean": -2.2, "tensor": [[-2.35, -0.24, 0.17], [-0.24, -2.27, 0.28], [0.11, -0.01, -1.98]]}], "infrared_active_frequencies_cm-1": [47, 55, 56, 64, 65, 73, 79, 95, 97, 110, 123, 130, 130, 134, 144, 152, 153, 162, 165, 170, 171, 182, 188, 188, 197, 200, 203, 207, 208, 211, 222, 231, 234, 291, 307, 321, 328, 329, 340, 352, 358, 374, 380, 381, 394, 395, 407, 426, 669, 691, 696, 706, 706, 724, 736, 741, 751, 778, 781, 790], "permittivity_that_each_adds": [0.56, 0.3, 0.68, 0.23, 0.09, 0.88, 0.32, 0.79, 0.01, 0.04, 0.04, 0.0, 0.39, 0.45, 0.05, 0.08, 1.17, 0.08, 0.26, 1.11, 0.14, 0.1, 0.02, 0.13, 0.15, 0.45, 0.06, 0.46, 0.0, 0.14, 0.0, 0.03, 0.08, 0.01, 0.13, 0.33, 0.18, 0.51, 0.0, 0.28, 0.25, 0.0, 0.0, 0.02, 0.05, 0.02, 0.03, 0.12, 0.12, 0.0, 0.11, 0.13, 0.14, 0.01, 0.05, 0.0, 0.02, 0.01, 0.03, 0.0], "other_optical_frequencies_cm-1": [46, 59, 67, 101, 105, 116, 142, 152, 177, 188, 201, 239, 286, 302, 338, 372, 393, 672, 707, 729, 774], "highest_polar_longitudinal_frequency_cm-1": 799}, "ground_state": {"method": "r²SCAN", "program": "dft", "energy_above_hull_meV_per_atom": 0, "magnetic_order": "none"}, "notes_on_the_results": {"notes": ["Of the 11.8 that the ions add to the mean permittivity, 1.17 comes from the vibration at 153 cm⁻¹ (kinetic energy 54% Sr, 31% O and 15% Ge) and 1.11 from that at 170 cm⁻¹ (36% O, 29% Ge, 23% Sr and 12% Pb). The lowest vibration that adds 0.1 or more is at 47 cm⁻¹ (83% Pb and 12% O), and adds 0.56. The polar vibrations' mean frequency, weighted by what each adds and taken over inverse squares, is 101 cm⁻¹.", "The lowest optical vibration's kinetic energy is 89% Pb, and the highest one's 88% O and 12% Ge."]}, "run_times": {"this_property": ["r²SCAN DFPT Γ-point phonons, permittivity and Born charges with their ground state (28 atoms, 24 k-points, further k-points of its own for the field's response): 2.1 min on 16 vCPUs (Intel Xeon)."]}}